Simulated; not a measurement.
{"formula": "K3Cu3As2", "space_group": "R-3m", "property": "spin–orbit splittings at the band edges", "method": {"name": "r²SCAN with spin–orbit coupling", "program": "dft", "known_error": "In our tests on 11 semiconductors with no atom heavier than tellurium, r²SCAN's split-off energies were typically 5% under the measured ones (in Carrier and Wei, arXiv:cond-mat/0403409), while its gaps are usually too narrow, and its spin splittings have had only one test against measurement (Sakano et al., arXiv:1205.3005)."}, "notes": ["The bands, and so the gap, were made self-consistent with spin–orbit coupling, with no atom moved.", "The crystal has an inversion, which with time reversal keeps every level twofold, so no band's spins are split.", "Coordinates of k are in the reciprocal axes of the conventional cell.", "The remaining notes are on the crystal's structure and ground state.", "The gap in r²SCAN is typically 20 to 30% too narrow, by our tests."], "structure": {"cell": {"a": 5.749, "c": 20.505}, "sites": [["K", "3a", 0, 0, 0], ["K", "6c", 0, 0, 0.4105], ["Cu", "9d", 0.5, 0, 0.5], ["As", "6c", 0, 0, 0.2469]], "relaxed_in": "r²SCAN", "starting_structure": "a calculated one from the Materials Project"}, "values": {"r²SCAN_gap_without_the_coupling_eV": 1.45, "r²SCAN_gap_with_the_coupling_eV": 1.42, "valence_top_at": "zone-boundary point k = (0, 0, 1.5)", "conduction_bottom_at": "zone-boundary point k = (0, 0.5, 1)", "valence_spin_splitting_meV": 0, "valence_spin_splitting_coefficient_α_eV_Å": 0, "conduction_spin_splitting_meV": 0, "conduction_spin_splitting_coefficient_α_eV_Å": 0}, "ground_state": {"method": "r²SCAN", "program": "dft", "energy_above_hull_meV_per_atom": 0, "magnetic_order": "none"}, "notes_on_the_results": {"notes": ["Without the coupling, neither edge is a threefold level that lies clear of the other bands, so no split-off energy is given."]}, "run_times": {"this_property": ["r²SCAN+SOC single point with band energies (8 atoms, 4×4×4 k-mesh, with a search for the band edges over many further k-points): 12 s on 16 vCPUs (AMD EPYC)."]}}